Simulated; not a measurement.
{"formula": "LaPd2Au3", "space_group": "P6/mmm", "property": "optical response and colour of a metal", "method": {"name": "r²SCAN", "program": "dft", "known_error": "In our tests on 21 metals, its reflectance near 633 nm missed the measured one by 4 percentage points in the median, but by 19 to 28 in copper, TiN and AuAl₂, and in an earlier test by 38 in VN."}, "notes": ["The spectrum is that of independent particles, without local fields or spin–orbit coupling. The free electrons' damping isn't calculated, but taken as 0.1 eV. The transitions between bands are smeared by 0.1 eV, and their lifetimes, which would smooth peaks and dips, are left out.", "A reflectance is a flat surface's at normal incidence, and the colour is that of its mirror reflection in daylight. They and ε are means over polarisations. The film is free-standing and has that mean ε, and the sunlight is AM1.5G. The sphere is far smaller than the wavelength, and a value for a range is a mean over photon energy.", "r²SCAN puts the filled d bands of Au too high, so any transitions from them begin too low, in a true metal by some tenths of an eV. r²SCAN misplaces the f levels of La, so the transitions from or to them are unreliable.", "The lowest plasmon is taken as the first energy at which ε₁ rises through zero with an ε₂ under 2, or under 5 if that zero is sharp. The strongest peak of energy loss can lie far higher. Over 8 eV ε₁ often grazes zero, so the plasmon can be many eV wide, and another zero could have counted. Its energy hasn't been tested against measurement."], "caution": "The crystal's structure or ground state is in some doubt; see the notes after the results.", "values": {"unscreened_plasma_energy_of_free_electrons_eV": 3.48, "least_unscreened_plasma_energy_over_polarisations_eV": 3.34, "polarisation_of_plasmon_and_onset": "along c", "lowest_plasmon_eV": 21.66, "interband_onset_eV": null, "reflectance_percent": {"450 nm": 59, "550 nm": 58, "633 nm": 56, "650 nm": 56}, "permittivity_at_633_nm": {"ε1": -2.4, "ε2": 18}, "interband_ε2": {"0.5 eV": 85, "0.75 eV": 89, "1 eV": 55, "1.25 eV": 31, "1.5 eV": 21, "2 eV": 18, "3 eV": 9.5, "5 eV": 5.2}, "plasmonic_quality_−ε1/ε2_at_633_nm": 0.14, "colour_CIELAB": {"L*": 81, "a*": 0, "b*": 0, "C*": 1}, "sunlight_absorbed_by_an_opaque_piece_percent": 36, "daylight_through_a_10_nm_film_percent": 25, "width_of_hyperbolic_range_eV": 0.0, "absorption_of_a_small_sphere_in_water_um2_per_um3": {"400 to 700 nm": 18, "700 to 1350 nm": 5.1}, "mean_interband_ε2_from_800_to_2500_nm": 56}, "structure": {"cell": {"a": 5.484, "c": 4.579}, "sites": [["La", "1a", 0, 0, 0], ["Pd", "2c", "1/3", "2/3", 0], ["Au", "3g", 0.5, 0, 0.5]], "relaxed_in": "r²SCAN", "starting_structure": "a calculated one from the Open Quantum Materials Database"}, "ground_state": {"method": "r²SCAN", "program": "dft", "energy_above_hull_meV_per_atom": 55, "magnetic_order": "none"}, "notes_on_the_results": {"notes": ["The free electrons' plasma energy is 3.48 eV (3.3 across c and 3.7 along c). The plasmon is given for light polarised along c, where the crystal conducts best. That polarisation's ε₁ first rises through zero at 0.34 eV, but with an ε₂ of 98 that is too damped to count as a plasmon. The lowest zero that is sharp, or has little loss, is the plasmon at 21.66 eV.", "Up to 8 eV, the mean ε₂ of the transitions between bands has local peaks of 95 at 0.6 eV and 9.4 at 4.1 eV. For light polarised along c, the ε₂ of the transitions between bands is already over 1 at 0.3 eV, the lowest energy that is looked at, so no onset is given. A clear window, in which it stays under 1 just above the plasmon, is looked for only where the plasmon lies under 5 eV.", "At 633 nm, by axis, ε is 2.4 + 18i across c and −12 + 16i along c. Depending on the polarisation, it reflects 50% across c and 68% along c, a contrast of 18 points.", "Between 0.5 and 5 eV, a small sphere of it in water absorbs with its most prominent peak at 3.43 eV, where its cross-section for each volume is 56 μm² per μm³ and ε is −2.2 + 4.5i for the polarisation that absorbs most. By 5 eV that cross-section has risen further, to 87. The sphere's plasmon needs ε₁ near −3.5 and a small ε₂.", "From 5.90 eV to 8 eV, the highest that is looked at, ε₁ is negative for one polarisation and positive for another, and that is the widest of several such stretches. But to count as hyperbolic it has to be larger in size than ε₂ in both, and no such range is 0.05 eV wide. Within that stretch it comes nearest at 7.80 eV, where ε is −1.1 + 3.8i across c and 0.79 + 3.3i along c.", "The remaining notes are on the crystal's structure and ground state.", "The crystal lies 55 meV per atom above another structure of this formula, one built by analogy with a form of CePt₂Au₃, in space group Imm2."]}, "run_times": {"this_property": ["r²SCAN single point with independent-particle optics (6 atoms, 640 k-points, 57 empty bands): 23 min on 4 vCPUs (AMD EPYC)."]}}